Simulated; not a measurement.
{"formula": "Hf5CoSn3", "space_group": "P6_3/mcm", "property": "magnetocrystalline anisotropy and orbital moments", "method": {"name": "r²SCAN with spin–orbit coupling, in the projected form, by second variation, summed by tetrahedra, without the spins' canting", "program": "dft", "known_error": "On 20 ferromagnetic metals in our tests, given their measured structures and orders, it had the measured easy direction for 16 and the anisotropy constant within a factor of two for 10, but another order can reverse its sign. r²SCAN has no unique form for spins that can tilt. On 60 random magnets with small cells, in the DFT code but with smearing, older PAW data and coarser k-meshes, the spin–orbit part in its multicollinear form, which we trust less, differed from the projected form's by a median of 21%, and had the other sign for 6."}, "notes": ["With so heavy an element, second variation can be a third off a self-consistent result.", "The anisotropy is for 0 K, and includes the dipolar energy. We haven't tested the orbital moments against measurements.", "An element's sites are numbered as they come in the structure.", "The remaining notes are on the crystal's structure and ground state.", "r²SCAN puts the magnetic metals Cr, Fe and Co too low in energy beside many of their compounds, so one that has been made can seem unstable, most of all where that element is among its competing phases.", "r²SCAN can give a metal moments that are too large, or that the real one lacks, and can choose the wrong order."], "structure": {"cell": {"a": 8.564, "c": 5.766}, "sites": [["Hf", "4d", "1/3", "2/3", 0], ["Hf", "6g", 0.2498, 0, 0.25], ["Co", "2b", 0, 0, 0], ["Sn", "6g", 0.6045, 0, 0.25]], "relaxed_in": "r²SCAN", "starting_structure": "a calculated one from the Materials Project"}, "values": {"anisotropy_constant_MJ_per_m3": -0.15, "anisotropy_energy_meV_per_magnetic_atom": -0.17, "easy_plane_at_right_angles_to": "c", "direction_is_clear_of_the_k_point_error": false, "orbital_moments_μB": {"spins along c": {"Hf1": -0.018, "Hf2": -0.004, "Co": 0.094, "Sn": 0.001}, "spins along a": {"Hf1": -0.01, "Hf2": -0.012, "Co": 0.075, "Sn": 0.002}}}, "ground_state": {"method": "r²SCAN", "program": "dft", "energy_above_hull_meV_per_atom": 18, "magnetic_order": "ferromagnetic"}, "notes_on_the_results": {"notes": ["Spin–orbit coupling is added to the collinear state by second variation. In r²SCAN the spin moments within atomic spheres are Hf2 −0.11, Co 1.35 μB.", "The spins come out lying in the plane at right angles to c. Along c they cost 0.173 meV per magnetic atom more, so K = −0.152 MJ/m³, to within about 0.151 from the k-points and how they are summed. K is too near its error, so which direction is easier isn't settled.", "In meV per magnetic atom, the energy along a less that along c is made of −0.53 from spin–orbit coupling in second variation with smearing, +0.35 from removing the smearing and +0.01 from the dipolar fields between the atoms (without a sample's shape). Half the change in each element's spin–orbit energy is Hf −0.90, Co +0.38, Sn +0.12. That splits what two elements cause together equally between them, and would add up to the first part if second order were exact. The shares leave out what removing the smearing adds, so they are at best a rough guide to which element causes the anisotropy.", "Orbital moments are means over a site's atoms, projected on orthogonalised (Löwdin) atomic orbitals, in second variation, and positive where parallel to the atom's spin.", "The dipolar part is summed over the spin density of the run without spin–orbit coupling. It leaves out each atom's field on itself, taking an atom to be all the points that lie nearest to it. With touching spheres as the atoms, it would be +0.010 meV per magnetic atom, in place of +0.009.", "In its projected form, r²SCAN sees the spin density only along the direction that is being tested, so a tilt of the spins away from that direction has no exchange field. Symmetry lets the spins cant when they lie along some of these directions. The projected form leaves out the energy of that canting, which can exceed the whole anisotropy, and reverse its sign.", "The finest k-mesh has 4,725 points. The directions' energies are summed on it by tetrahedra, which have no smearing but converge more slowly with the k-mesh. The density, the spin and orbital moments and the elements' shares have a Gaussian smearing of 0.1 eV. The PAW data and the cutoff, of 561 eV, are the defaults of the DFT code."]}, "run_times": {"this_property": ["r²SCAN single point (18 atoms, 175 k-points, spin-polarised): 2.4 min on 8 vCPUs (Intel Xeon).", "NumPy and SciPy, dipolar sum over the spin density: 26 s on 8 vCPUs (Intel Xeon).", "r²SCAN single point with force-theorem magnetic anisotropy, continued from the converged state, 2 runs (18 atoms, 175 k-points, spin-polarised): 22 min (1,400-point k-mesh for the non-self-consistent bands) and 37 min (4,725-point k-mesh for the non-self-consistent bands) on 8 vCPUs (Intel Xeon).", "Together these used 8.3 vCPU-hours."]}}